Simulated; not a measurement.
{"subject": "A step of wet etching: the Hf–N bond of HfF₃–NH₂, attacked in water by HF with H₃O⁺, with 3 further water molecules", "context": "The cluster is a free molecule that stands for one site of the oxidised surface of a nitride of Hf, with no lattice to hold it. A metal starts with at most four neighbours here, fewer than it has in many solids, and so may react far more easily than its film. Its levels include its uptake of water, which is taken to be fast, so they aren't like for like with a nonmetal's. It can take up only the case's own few waters, which it shares with any second metal, so it may still have too few. The etchant is met in acidified HF. Clusters and etchants are crossed systematically, so this needn't be a workable etch, and one step's rate isn't a film's etch rate.", "cluster_smiles": "[F][Hf:1]([F])([F])[NH2:2]", "etchant_smiles": "[FH:3].[OH3+]", "numbered_atoms": "1 is the centre, 2 leaves it, and 3 or an atom like it attacks. Protons on N, O, S and halogens are free to move, so the names are of the starting forms.", "total_charge": 1, "method": {"search": "A learned potential (OrbMol-v2), with a correction for the solvent that we fitted to DFT, searched at random for the complexes, intermediates and saddles, with protons passing directly or by way of the other molecules. It kept only paths on which the named etchant breaks the named bond, though a water may bind the centre too, and which leave the cluster's other bonds whole. So an attack by another of the molecules, on another bond or on a capping group may be faster. Most of that search ran on a quicker network that we taught to copy the potential, which then refined the lowest. A second search tried more of the waters on each metal, and other ways of sharing them and their protons, at the minima and saddles of the likelier paths, and a third did so again at those that then seemed to decide the barrier. DFT converged those that seemed clearly lower, and ωB97M-V chose among them. B3LYP-D4 binds each of a metal's ligands about 10 kJ/mol more weakly than ωB97M-V. That, and its liking for H₃O⁺, were then allowed for in choosing those forms, the paths and the side wells. All structures are closed shells, so no path by way of radicals, or of the solid's own electrons and holes, was searched.", "structures_and_vibrations": "B3LYP-D4 in PySCF, in a C-PCM continuum of water with SMD's radii (but at least 2 Å for metals), then converged the lowest candidates, followed each saddle downhill to both its ends by relaxations in short steps, and gave the vibrations, by differences of its forces. Its basis is def2-SVP on H to F, and def2-TZVP on heavier atoms without the main groups' f functions, with diffuse functions on N, chalcogens and halogens. Every structure, vibration and energy here is from DFT or beyond. ", "energies": "Final energies are single points by PySCF, in the def2-TZVPD basis with density fitting, in SMD's continuum of water at 25 °C, with SMD18's radii for Br and I and at least 2 Å for each metal. Elements past Kr have def2's scalar-relativistic core potentials, and there is no other relativity, no spin–orbit coupling and no counterpoise correction. The second continuum is C-PCM, with 1.2 times the van der Waals radii (1.32 Å for H, and at least 2.4 Å for metals) and no surface tensions. The values in a vacuum are on the same structures. There most ions with two or more negative charges don't bind their last electrons, which only the basis holds in. CCSD(T) is a composite estimate of its basis limit in a vacuum, with ωB97M-V's solvation energy added: Hartree–Fock in quadruple zeta, MP2's correlation extrapolated from triple and quadruple zeta (both by PySCF), and Psi4's DLPNO-CCSD(T) less its local MP2 in triple zeta, with its normal cut-offs, but for a tight one on pairs and looser ones on triples. The bases are jun-cc-pV(n+d)Z for H, B to F and Al to Cl, cc-pwCVnZ for the d block, and aug-cc-pwCVnZ less its highest diffuse shell for the heavier p block, with core potentials from Cu on. The d block's outer cores and the heavier p block's d shells are correlated, and other cores are frozen. On 14 small reactions of ours, the local approximation was 0.014 eV (0.6% of their mean size) from canonical CCSD(T) on average, and at most 0.04 eV (3%), and bound every complex a little too weakly.", "charges_and_bond_orders": "Charges, Wiberg's bond orders (both in intrinsic atomic orbitals) and frontier levels are ωB97M-V's in SMD. Atoms are numbered by their lines in that point's own structure, and angles are in degrees.", "free_energies": "A free energy adds to each method's energy the zero-point and thermal terms of a rigid rotor and harmonic oscillator, with Grimme's free-rotor entropy for soft modes, at 1 mol/L. Each state is the lowest arrangement that was found for it, with no symmetry number or entropy of conformers, so values are for one bond. Changes of conformer and of hydrogen bonds, the moves of protons away from an intermediate's centre or within the reactants' and products' complexes, and a metal's uptake of water are all taken to be fast.", "barriers_and_rates": "The barrier is the largest rise in free energy along the path, from the separate reactants, their complex, or any intermediate that is reached before that rise's top. B3LYP-D4, with estimated thermal terms, judges which minima off the path are so reached. But where such a minimum seemed deep enough to raise the barrier, and its way in lay within about 30 kJ/mol of that top, ωB97M-V at 25 °C settles it for all methods. Every method's barrier is along the path that is lowest by ωB97M-V, which needn't be its own lowest. Rates are Eyring's, with no tunnelling or recrossing. The continuum is that of pure water at 25 °C at every temperature, which is a rough stand-in for a hot or concentrated bath, and its own entropy is counted in the energy. Bringing molecules together costs a gas's entropy here, so a barrier from the separate reactants probably grows too fast with temperature, by roughly 15 kJ/mol in 100 K, and these rates give no reliable activation energy."}, "known_errors": "These calculations missed their check against measurements, in every method. On 31 measured rates of molecules in water, ωB97M-V's barriers are 13 kJ/mol (17%) off on average, which is over a hundredfold in rate. It orders 49 of 53 clearly different pairs of molecules' rates rightly, but its differences are about as far off as the measured ones are large. Against 19 etch rates of Si, Ge and their compounds, each taken as one site's barrier, it's 27 kJ/mol (30%) off, and orders only 16 of 21 clear pairs rightly, so it doesn't predict selectivities. Its 22 activation energies are 30 kJ/mol (51%) too low on average. No molecule tested an oxidation, fluoride's attack on Si, or any bond of Si or Ge but Si–O, and nothing tested HfO₂, ZrO₂, a low-k film or any III–V compound but AlN. For metals, ωB97M-V's barriers are 15 kJ/mol (29%) too low on average for eight exchanges on dissolved Al and Ga. Against nine etch rates of metals' oxides they are 44 (54%) too low, and order only 8 of 14 clear pairs rightly. In our own tests, three new searches in place of the one, with an earlier and less thorough way of following them up, moved 102 barriers by 4 kJ/mol (6%) on average, 13 of them by over 10, and by at most 26. Converging and vibrating the structures again in a triple-zeta basis on every atom moved 21 smaller cases' barriers by 1.2 kJ/mol (1.4%) on average, and by at most 4. The forces leave out the grid's response. Adding it, on a finer grid, moved 34 structures' free energies by 0.3 kJ/mol on average (0.4% of a typical barrier), and by at most 3.", "separate_reactants": {"about": "The zero of every level is the cluster alone at 1 mol/L, and the etchant together with its waters at 1 mol/L, each in the continuum. That leaves out the coming together of HF and H₃O⁺ from a dilute bath, whose free energy is +21 kJ/mol by ωB97M-V at 1 mol/L, from three waters round each. Its metal has taken up no more water there, so the other levels include any that it then binds.", "cluster": {"centre": "Hf2", "centre's_charge": 2.04, "centre's_neighbours": [{"atoms": "Hf2–N1", "group": "NH₂, which leaves", "length_ang": 2.023, "bond_order": 1.01, "charge": -1.0, "hydrogen_bonds_accepted": 0}, {"atoms": "Hf2–F3", "group": "F", "length_ang": 1.959, "bond_order": 0.73, "charge": -0.57, "hydrogen_bonds_accepted": 0, "angle_from_the_leaving_atom": 108}, {"atoms": "Hf2–F4", "group": "F", "length_ang": 1.95, "bond_order": 0.76, "charge": -0.55, "hydrogen_bonds_accepted": 0, "angle_from_the_leaving_atom": 107}, {"atoms": "Hf2–F5", "group": "F", "length_ang": 1.953, "bond_order": 0.75, "charge": -0.56, "hydrogen_bonds_accepted": 0, "angle_from_the_leaving_atom": 106}], "highest_filled_eV": -9.824, "lowest_empty_eV": 0.682}, "etchant_with_its_waters": {"molecules": "HF + H₃O⁺ + 3 H₂O", "highest_filled_eV": -12.274, "imaginary_modes_counted_as_real_per_cm": ["30i"]}}, "mechanism": "binding first: the metal takes a new group, beside its waters or in place of one, and the bond breaks afterwards", "lowest_path_found": [{"point": "the reactants' complex", "molecules": "HfH₉NO₃F₃⁺ + HF + H₂O", "free_energy_at_25_C_kJ_per_mol": {"ωB97M-V": -179.6, "PBE0-D3(BJ)": -149.9, "r²SCAN-D4": -170.4, "LC-ωPBE-D3(BJ)": -169.2, "ωB97M-V in C-PCM": -203.4}, "energy_without_thermal_terms_by_ωB97M-V_kJ_per_mol": -261.1, "centre": "Hf2", "centre's_charge": 1.89, "centre's_neighbours": [{"atoms": "Hf2–N5", "group": "NH₃, which leaves", "length_ang": 2.321, "bond_order": 0.42, "charge": -0.77, "hydrogen_bonds_accepted": 0}, {"atoms": "Hf2–F1", "group": "F", "length_ang": 2.012, "bond_order": 0.62, "charge": -0.55, "hydrogen_bonds_accepted": 1, "angle_from_the_leaving_atom": 76}, {"atoms": "Hf2–F3", "group": "F", "length_ang": 1.983, "bond_order": 0.68, "charge": -0.58, "hydrogen_bonds_accepted": 0, "angle_from_the_leaving_atom": 77}, {"atoms": "Hf2–F4", "group": "F", "length_ang": 1.978, "bond_order": 0.69, "charge": -0.57, "hydrogen_bonds_accepted": 0, "angle_from_the_leaving_atom": 78}, {"atoms": "Hf2–O7", "group": "OH₂", "length_ang": 2.296, "bond_order": 0.34, "charge": -0.69, "hydrogen_bonds_accepted": 0, "angle_from_the_leaving_atom": 134}, {"atoms": "Hf2–O9", "group": "OH₂", "length_ang": 2.289, "bond_order": 0.35, "charge": -0.69, "hydrogen_bonds_accepted": 0, "angle_from_the_leaving_atom": 128}, {"atoms": "Hf2–O10", "group": "OH₂", "length_ang": 2.302, "bond_order": 0.34, "charge": -0.69, "hydrogen_bonds_accepted": 0, "angle_from_the_leaving_atom": 139}]}, {"point": "saddle 1", "what": "Between the two ends of its descents, Hf2–F6 forms and H19 moves from F6 to O8.", "unstable_mode_per_cm": "88i", "that_mode_mostly_changes": ["Hf2–F6"], "free_energy_at_25_C_kJ_per_mol": {"ωB97M-V": -162.2, "PBE0-D3(BJ)": -124.1, "r²SCAN-D4": -149.5, "LC-ωPBE-D3(BJ)": -147.6, "ωB97M-V in C-PCM": -193.8}, "energy_without_thermal_terms_by_ωB97M-V_kJ_per_mol": -239.8, "centre": "Hf2", "centre's_charge": 1.85, "centre's_neighbours": [{"atoms": "Hf2–N5", "group": "NH₃, which leaves", "length_ang": 2.321, "bond_order": 0.42, "charge": -0.77, "hydrogen_bonds_accepted": 0}, {"atoms": "Hf2–F1", "group": "F", "length_ang": 1.99, "bond_order": 0.66, "charge": -0.58, "hydrogen_bonds_accepted": 0, "angle_from_the_leaving_atom": 79}, {"atoms": "Hf2–F3", "group": "F", "length_ang": 1.974, "bond_order": 0.71, "charge": -0.56, "hydrogen_bonds_accepted": 0, "angle_from_the_leaving_atom": 78}, {"atoms": "Hf2–F4", "group": "F", "length_ang": 2.017, "bond_order": 0.61, "charge": -0.58, "hydrogen_bonds_accepted": 1, "angle_from_the_leaving_atom": 77}, {"atoms": "Hf2–F6", "group": "FH", "length_ang": 2.754, "bond_order": 0.12, "charge": -0.53, "hydrogen_bonds_accepted": 0, "angle_from_the_leaving_atom": 70}, {"atoms": "Hf2–O7", "group": "OH₂", "length_ang": 2.284, "bond_order": 0.34, "charge": -0.69, "hydrogen_bonds_accepted": 0, "angle_from_the_leaving_atom": 132}, {"atoms": "Hf2–O9", "group": "OH₂", "length_ang": 2.336, "bond_order": 0.31, "charge": -0.69, "hydrogen_bonds_accepted": 0, "angle_from_the_leaving_atom": 139}, {"atoms": "Hf2–O10", "group": "OH₂", "length_ang": 2.326, "bond_order": 0.32, "charge": -0.69, "hydrogen_bonds_accepted": 0, "angle_from_the_leaving_atom": 135}], "other_changing_bonds": [{"atoms": "F6–H19", "length_ang": 1.027, "bond_order": 0.54}, {"atoms": "O8–H19", "length_ang": 1.384, "bond_order": 0.27}]}, {"point": "intermediate 1", "what": "an intermediate with the bond whole, and a new group other than water on the metal", "molecules": "HfH₅NOF₄ + H₃O⁺ + 2 H₂O", "free_energy_at_25_C_kJ_per_mol": {"ωB97M-V": -195.2, "PBE0-D3(BJ)": -174.9, "r²SCAN-D4": -187.5, "LC-ωPBE-D3(BJ)": -191.3, "ωB97M-V in C-PCM": -222.8}, "energy_without_thermal_terms_by_ωB97M-V_kJ_per_mol": -272.4, "centre": "Hf2", "centre's_charge": 1.91, "centre's_neighbours": [{"atoms": "Hf2–N5", "group": "NH₃, which leaves", "length_ang": 2.347, "bond_order": 0.37, "charge": -0.81, "hydrogen_bonds_accepted": 0}, {"atoms": "Hf2–F1", "group": "F", "length_ang": 1.978, "bond_order": 0.69, "charge": -0.58, "hydrogen_bonds_accepted": 0, "angle_from_the_leaving_atom": 86}, {"atoms": "Hf2–F3", "group": "F", "length_ang": 1.966, "bond_order": 0.73, "charge": -0.56, "hydrogen_bonds_accepted": 0, "angle_from_the_leaving_atom": 86}, {"atoms": "Hf2–F4", "group": "F", "length_ang": 2.032, "bond_order": 0.57, "charge": -0.57, "hydrogen_bonds_accepted": 1, "angle_from_the_leaving_atom": 83}, {"atoms": "Hf2–F6", "group": "F", "length_ang": 2.004, "bond_order": 0.65, "charge": -0.55, "hydrogen_bonds_accepted": 1, "angle_from_the_leaving_atom": 176}, {"atoms": "Hf2–O8", "group": "OH₂", "length_ang": 2.228, "bond_order": 0.39, "charge": -0.7, "hydrogen_bonds_accepted": 0, "angle_from_the_leaving_atom": 87}]}, {"point": "saddle 2", "what": "Between the two ends of its descents, Hf2–N5 breaks, H19 moves from O8 to O7 and H21 moves from O10 to N5.", "unstable_mode_per_cm": "161i", "that_mode_mostly_changes": ["N5–H21", "Hf2–N5"], "free_energy_at_25_C_kJ_per_mol": {"ωB97M-V": -148.2, "PBE0-D3(BJ)": -120.8, "r²SCAN-D4": -141.9, "LC-ωPBE-D3(BJ)": -138.9, "ωB97M-V in C-PCM": -167.4}, "energy_without_thermal_terms_by_ωB97M-V_kJ_per_mol": -220.9, "centre": "Hf2", "centre's_charge": 1.9, "centre's_neighbours": [{"atoms": "Hf2–N5", "group": "NH₃, which leaves", "length_ang": 3.053, "bond_order": 0.12, "charge": -0.84, "hydrogen_bonds_accepted": 1}, {"atoms": "Hf2–F1", "group": "F", "length_ang": 1.981, "bond_order": 0.68, "charge": -0.58, "hydrogen_bonds_accepted": 0, "angle_from_the_leaving_atom": 84}, {"atoms": "Hf2–F3", "group": "F", "length_ang": 1.967, "bond_order": 0.73, "charge": -0.55, "hydrogen_bonds_accepted": 0, "angle_from_the_leaving_atom": 152}, {"atoms": "Hf2–F4", "group": "F", "length_ang": 2.017, "bond_order": 0.6, "charge": -0.57, "hydrogen_bonds_accepted": 1, "angle_from_the_leaving_atom": 77}, {"atoms": "Hf2–F6", "group": "F", "length_ang": 2.021, "bond_order": 0.6, "charge": -0.54, "hydrogen_bonds_accepted": 1, "angle_from_the_leaving_atom": 65}, {"atoms": "Hf2–O9", "group": "OH₂", "length_ang": 2.261, "bond_order": 0.37, "charge": -0.68, "hydrogen_bonds_accepted": 0, "angle_from_the_leaving_atom": 133}, {"atoms": "Hf2–O10", "group": "OH₂", "length_ang": 2.294, "bond_order": 0.33, "charge": -0.71, "hydrogen_bonds_accepted": 0, "angle_from_the_leaving_atom": 61}], "other_changing_bonds": [{"atoms": "N5–H21", "length_ang": 1.974, "bond_order": 0.06}, {"atoms": "O7–H19", "length_ang": 1.349, "bond_order": 0.3}, {"atoms": "O8–H19", "length_ang": 1.103, "bond_order": 0.53}], "other_imaginary_modes_counted_as_real_per_cm": ["24i"]}, {"point": "the products' complex", "molecules": "HfH₄O₂F₄ + NH₄⁺ + 2 H₂O", "free_energy_at_25_C_kJ_per_mol": {"ωB97M-V": -244.4, "PBE0-D3(BJ)": -221.1, "r²SCAN-D4": -234.1, "LC-ωPBE-D3(BJ)": -240.6, "ωB97M-V in C-PCM": -281.1}, "energy_without_thermal_terms_by_ωB97M-V_kJ_per_mol": -320.3, "centre": "Hf2", "centre's_charge": 1.91, "centre's_neighbours": [{"atoms": "Hf2–N5", "group": "NH₄, which leaves", "length_ang": 4.322, "bond_order": 0, "charge": -0.61, "hydrogen_bonds_accepted": 0}, {"atoms": "Hf2–F1", "group": "F", "length_ang": 1.976, "bond_order": 0.7, "charge": -0.57, "hydrogen_bonds_accepted": 0}, {"atoms": "Hf2–F3", "group": "F", "length_ang": 1.989, "bond_order": 0.67, "charge": -0.59, "hydrogen_bonds_accepted": 0}, {"atoms": "Hf2–F4", "group": "F", "length_ang": 1.975, "bond_order": 0.7, "charge": -0.57, "hydrogen_bonds_accepted": 0}, {"atoms": "Hf2–F6", "group": "F", "length_ang": 2.019, "bond_order": 0.59, "charge": -0.58, "hydrogen_bonds_accepted": 1}, {"atoms": "Hf2–O9", "group": "OH₂", "length_ang": 2.234, "bond_order": 0.38, "charge": -0.71, "hydrogen_bonds_accepted": 0}, {"atoms": "Hf2–O10", "group": "OH₂", "length_ang": 2.241, "bond_order": 0.37, "charge": -0.72, "hydrogen_bonds_accepted": 0}]}], "barrier": {"at_25_C_kJ_per_mol": {"ωB97M-V": 47.0, "PBE0-D3(BJ)": 54.1, "r²SCAN-D4": 45.6, "LC-ωPBE-D3(BJ)": 52.4, "ωB97M-V in C-PCM": 55.4}, "range_over_the_methods_kJ_per_mol": 9.8, "that_range_as_percent_of_ωB97M-V's_barrier": 21, "by_ωB97M-V_it_runs": "from intermediate 1 to saddle 2", "its_parts_by_ωB97M-V_kJ_per_mol": {"energy_in_a_vacuum": 54.1, "the_continuum": -2.7, "zero_point_energy": -5.7, "thermal_enthalpy": -0.7, "minus_T_times_entropy": 2.0}, "the_same_rise_by_the_structures'_B3LYP-D4_kJ_per_mol": 62.2}, "rates": [{"celsius": 25, "barrier_by_ωB97M-V_kJ_per_mol": 47.0, "log10_of_the_rate_per_second_with_1_mol_per_L_of_etchant_with_its_parts_together": {"ωB97M-V": 4.6, "PBE0-D3(BJ)": 3.3, "r²SCAN-D4": 4.8, "LC-ωPBE-D3(BJ)": 3.6, "ωB97M-V in C-PCM": 3.1}}, {"celsius": 80, "barrier_by_ωB97M-V_kJ_per_mol": 47.2, "log10_of_the_rate_per_second_with_1_mol_per_L_of_etchant_with_its_parts_together": {"ωB97M-V": 5.9, "PBE0-D3(BJ)": 4.9, "r²SCAN-D4": 6.1, "LC-ωPBE-D3(BJ)": 5.1, "ωB97M-V in C-PCM": 4.7}}], "net_reaction": {"about": "That bond's reaction with the neutral reagent, between separate molecules in the continuum with no explicit water, each at 1 mol/L but for water, which is pure. Against eight measured equilibria, ωB97M-V's net reactions are 28 kJ/mol (109%) too favourable for the four in which HF replaces a borate's OH, and 6 (47%) off on average for the rest. Against the NBS tables (Wagman et al., J. Phys. Chem. Ref. Data 11, Suppl. 2, 1982), ωB97M-V in SMD hydrates a lone HF 14 kJ/mol (43%) too weakly, and a water 4 kJ/mol (16%) too strongly, which by itself makes the side with HF too high.", "smiles": "F + [NH2][Hf]([F])([F])[F] >> N + [F][Hf]([F])([F])[F]", "free_energy_at_25_C_kJ_per_mol": {"ωB97M-V": -113.7, "PBE0-D3(BJ)": -109.7, "r²SCAN-D4": -117.9, "LC-ωPBE-D3(BJ)": -116.7, "CCSD(T)": -114.9, "ωB97M-V in C-PCM": -102.1}, "energy_without_thermal_terms_by_ωB97M-V_kJ_per_mol": -117.7}, "starts_in_the_search": 11043, "series": ["MF₃–NH₂, in which what changes is the element M", "HfF₃–NH₂ with each etchant"], "structures_ang": {"the separate cluster": ["N -0.289 0.734 0.953", "Hf 0.154 -0.450 -0.626", "F 2.086 -0.776 -0.618", "F -0.419 0.489 -2.238", "F -0.733 -2.159 -0.303", "H -0.508 1.731 0.903", "H -0.292 0.431 1.929"], "the reactants' complex": ["F 0.007 -1.506 0.184", "Hf -0.096 0.370 0.906", "F 1.435 1.117 1.919", "F -1.881 0.698 1.694", "N -0.027 -0.954 2.810", "F 0.230 -0.131 -3.055", "O -0.219 2.632 0.524", "O 0.162 -2.383 -2.311", "O 1.496 0.596 -0.723", "O -1.402 0.643 -0.970", "H 0.851 -1.476 2.882", "H -0.111 -0.398 3.666", "H 1.231 0.403 -1.649", "H -1.062 3.011 0.224", "H -0.784 -1.645 2.829", "H 0.122 3.220 1.218", "H 0.982 -2.873 -2.492", "H 0.138 -2.230 -1.334", "H 0.222 -1.163 -2.793", "H 1.978 1.439 -0.744", "H -0.996 0.410 -1.834", "H -2.277 0.220 -0.951"], "saddle 1": ["F 1.562 -1.556 -0.123", "Hf 0.549 0.061 0.442", "F 1.127 0.297 2.315", "F -1.355 0.715 0.328", "N -0.629 -1.622 1.523", "F -0.869 -1.435 -1.384", "O 0.653 0.712 -1.745", "O -3.104 -0.560 -1.264", "O 2.756 0.759 0.123", "O 0.594 2.381 0.601", "H -0.006 -2.237 2.055", "H -1.313 -1.247 2.186", "H 3.174 1.331 0.788", "H 1.503 1.037 -2.087", "H -1.144 -2.217 0.868", "H 0.324 0.048 -2.375", "H -3.744 -1.170 -0.861", "H -2.876 0.090 -0.566", "H -1.851 -1.133 -1.383", "H 3.362 0.010 -0.005", "H -0.113 2.832 0.111", "H 1.400 2.903 0.452"], "intermediate 1": ["F -0.698 2.708 -1.730", "Hf -1.146 1.261 -0.459", "F -2.933 1.915 0.035", "F -1.357 -0.588 0.359", "N -2.216 0.242 -2.282", "F -0.220 1.994 1.160", "O 0.539 -1.579 1.797", "O 0.745 0.383 -1.247", "O 2.168 -1.678 -0.240", "O 1.179 0.549 2.983", "H -2.627 0.926 -2.926", "H -2.980 -0.376 -1.988", "H 3.102 -1.464 -0.077", "H 2.173 -2.498 -0.762", "H 1.266 -0.392 -0.904", "H -0.278 -1.290 1.294", "H 0.689 1.199 2.431", "H 1.288 0.833 -1.913", "H -1.578 -0.334 -2.840", "H 0.818 0.637 3.880", "H 0.826 -0.738 2.352", "H 1.240 -1.707 1.078"], "saddle 2": ["F 1.925 1.414 1.702", "Hf 1.442 0.270 0.158", "F 2.756 0.909 -1.159", "F 0.418 -1.056 -0.964", "N -1.339 0.307 1.417", "F 0.228 1.734 -0.523", "O -2.038 -0.834 -1.966", "O -2.035 1.602 -1.720", "O 3.225 -1.099 0.399", "O 0.941 -1.269 1.784", "H -1.860 -0.116 2.191", "H -1.361 1.316 1.582", "H 3.222 -1.967 0.836", "H -1.152 -1.061 -1.592", "H -1.892 0.133 0.575", "H -2.694 -1.261 -1.391", "H -2.019 2.035 -2.593", "H -1.147 1.763 -1.280", "H -2.099 0.509 -1.857", "H 3.966 -1.085 -0.228", "H 0.039 -0.965 2.034", "H 1.476 -1.277 2.596"], "the products' complex": ["F -3.404 -0.388 1.817", "Hf -1.727 -1.106 1.059", "F -1.295 -2.247 2.630", "F -2.607 -2.534 0.017", "N -0.116 0.288 -2.702", "F -1.674 0.255 -0.432", "O 1.905 0.030 -0.743", "O 1.128 2.111 0.868", "O -0.537 0.455 2.128", "O 0.218 -1.774 0.169", "H 0.791 0.216 -2.195", "H -0.246 -0.530 -3.308", "H -0.187 0.294 3.018", "H 2.858 -0.143 -0.772", "H -0.139 1.140 -3.272", "H 1.776 0.826 -0.174", "H 0.684 2.829 0.387", "H 1.766 2.551 1.454", "H -0.863 0.316 -1.979", "H 0.074 1.105 1.676", "H 0.671 -2.561 0.509", "H 0.921 -1.132 -0.154"]}, "run_times": ["search by a learned potential (OrbMol-v2) plus a model of solvation, 5 runs (15 to 22 atoms): 225 to 1,046 s each on 16 vCPUs (AMD EPYC, Intel Xeon).", "convergence of saddles, with the descents to their ends, by B3LYP-D4 in C-PCM water, in PySCF, 3 runs (22 atoms): 457 to 815 s each on 8 vCPUs (AMD EPYC, Intel Xeon).", "relaxation of the lowest candidates by B3LYP-D4 in C-PCM water, in PySCF, 4 runs (22 atoms): 272 to 457 s each on 8 vCPUs (AMD EPYC, Intel Xeon).", "vibrations by B3LYP-D4 in C-PCM water, in PySCF, 6 runs (22 atoms): 504 to 911 s each on 16 vCPUs (AMD EPYC, Intel Xeon).", "def2-TZVPD single points in PySCF, in four functionals in SMD water, and in ωB97M-V also in C-PCM and a vacuum, 12 runs (2 to 22 atoms): 11 to 767 s each on 4 vCPUs (AMD EPYC, Intel Xeon).", "search by a learned potential (OrbMol-v2) plus a model of solvation, 4 runs (2 to 7 atoms): 11 to 141 s each on 4 vCPUs (AMD EPYC).", "relaxation of the lowest candidates by B3LYP-D4 in C-PCM water, in PySCF, 9 runs (2 to 15 atoms): 12 to 165 s each on 4 vCPUs (AMD EPYC, Intel Xeon).", "vibrations by B3LYP-D4 in C-PCM water, in PySCF, 5 runs (2 to 15 atoms): 7 to 311 s each on 4 vCPUs (AMD EPYC)."]}